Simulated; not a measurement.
{"formula": "Nb5Ru6Pd", "space_group": "Immm", "property": "Mössbauer parameters", "of": {"nucleus": "99Ru"}, "method": {"name": "r²SCAN", "program": "dft", "known_error": "In our tests its isomer shifts missed 11 measured ones by 0.06 mm/s on average, of a range of 1.9."}, "notes": ["The parameters are for atoms at rest. Velocities are for the γ ray of 89.4 keV. The coupling is eQVzz, for the excited level's tabulated quadrupole moment Q of +231 mb (Stone, IAEA, INDC(NDS)-0833, 2021). A site's number counts its element's sites in the structure's order.", "The isomer shift is against Ru metal, from the density at the nucleus by a straight line that is fitted to the measured shifts of 11 sites. Four of those are complex ions, which we calculated in salts of our own choice. We haven't compared this nucleus's calculated couplings with measured ones."], "values": {"sites": {"Ru1": {"isomer_shift_mm_per_s": -0.06, "quadrupole_coupling_mm_per_s": 0.33, "Vzz_1e21_V_per_m2": 4.24, "asymmetry": 0.17, "Vzz_axis": "along c"}, "Ru2": {"isomer_shift_mm_per_s": -0.04, "quadrupole_coupling_mm_per_s": -0.24, "Vzz_1e21_V_per_m2": -3.13, "asymmetry": 0.78, "Vzz_axis": "along its bonds to Nb and Pd"}}, "mean_isomer_shift_mm_per_s": -0.04}, "structure": {"cell": {"a": 4.324, "b": 6.74, "c": 12.814}, "sites": [["Nb", "2a", 0, 0, 0], ["Nb", "4i", 0, 0, 0.3571], ["Nb", "4j", 0.5, 0, 0.1793], ["Ru", "4h", 0, 0.2791, 0.5], ["Ru", "8l", 0, 0.23, 0.1702], ["Pd", "2d", 0.5, 0, 0.5]], "relaxed_in": "r²SCAN", "starting_structure": "a calculated one from the Alexandria database"}, "ground_state": {"method": "r²SCAN", "program": "dft", "energy_above_hull_meV_per_atom": 46, "magnetic_order": "none"}, "notes_on_the_results": {"notes": ["By Löwdin's projections, Ru1's d orbitals hold 7.35 electrons, and dxy + dx²−y² − (dxz + dyz)/2 − dz² is +0.08, with z along the axis of Vzz; Ru2's d orbitals hold 7.31 electrons, and dxy + dx²−y² − (dxz + dyz)/2 − dz² is −0.07, with z along the axis of Vzz. These counts move charge from anions to cations, so they compare only between sites with like neighbours, and to about 0.03 electron. A positive imbalance makes Vzz more positive, but uneven p orbitals, which aren't counted, often outweigh it."]}, "run_times": {"this_property": ["r²SCAN single point with electric field gradients (12 atoms, 1,080 k-points): 18 s on 16 vCPUs (AMD EPYC).", "r²SCAN single point with electric field gradients (12 atoms, 480 k-points): 39 s on 4 vCPUs (AMD EPYC).", "r²SCAN single point (12 atoms, 480 k-points): 50 s on 4 vCPUs (AMD EPYC).", "Together these used 11 vCPU-minutes."]}}